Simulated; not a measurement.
{"formula": "Cu2InBSe4", "space_group": "I-4", "property": "point defect", "of": {"defect": "B vacancy"}, "method": {"name": "r²SCAN supercell at one k-point, searched from several starting structures in PBEsol, corrected for its size, and set against HSE06's band edges", "program": "VASP 6.6.1, with our DFT code for the band edges and the permittivity, and pydefect 0.10.1 for the correction"}, "notes": ["At a charge of −1 or above, the vacancy's holes can bond the anions around it in many ways. So further starting structures brought those anions together, or moved one towards the empty site. The most promising new structures, if any, were also relaxed in r²SCAN, and count where it finds them clearly lower. A still lower one isn't ruled out.", "The remaining notes are on the crystal's structure and ground state.", "r²SCAN puts Cu's and Ag's filled d levels too high, so such a compound's gap is typically 0.6 to 1.1 eV too narrow, and can close."], "caution": "Some of these results are doubtful; see the notes after them.", "values": {"host_band_gap_eV": 1.72, "stable_charges": [0, -1, -2, -3], "further_charges_may_be_stable": true, "transition_levels": [{"charges": "0/-1", "above_valence_band_eV": null, "below_conduction_band_eV": null}, {"charges": "-1/-2", "above_valence_band_eV": null, "below_conduction_band_eV": null}, {"charges": "-2/-3", "above_valence_band_eV": null, "below_conduction_band_eV": null}], "formation_energy_with_fermi_level_at_valence_band_top_eV": {"0": null, "-1": null, "-2": null, "-3": 3.88}, "formation_energy_with_fermi_level_in_mid_gap_eV": null, "growth_for_these_energies": {"favours_the_defect": "most", "chemical_potentials_from_elements_at_0_K_eV": {"B": -0.37}, "in_equilibrium_with": ["the phases into which the crystal would decompose, in its place", "solid BSe from our own calculations", "solid BSe₂ from the Materials Project"]}, "opposite_growth": {"chemical_potentials_from_elements_at_0_K_eV": {"B": -0.16}, "in_equilibrium_with": ["the phases into which the crystal would decompose, in its place", "solid BSe from our own calculations", "solid B₇Se₃ from our own calculations"], "adds_to_formation_energy_eV": 0.2}, "unpaired_electrons": {"-1": 2, "-2": 1, "-3": 0}}, "structure": {"cell": {"a": 5.515, "c": 10.827}, "sites": [["Cu", "2a", 0, 0, 0], ["Cu", "2c", 0, 0.5, 0.25], ["In", "2b", 0, 0, 0.5], ["B", "2d", 0, 0.5, 0.75], ["Se", "8g", 0.2059, 0.2615, 0.8579]], "relaxed_in": "r²SCAN", "starting_structure": "a calculated one from the Open Quantum Materials Database"}, "ground_state": {"method": "r²SCAN", "program": "our DFT code", "energy_above_hull_meV_per_atom": 51, "magnetic_order": "none"}, "notes_on_the_results": {"notes": ["Charges from +1 to −3 were calculated, in a supercell of 48 atoms whose images lie 10.3 Å apart. There, at one mean-value k-point, away from Γ, VASP relaxed 23 defect structures with PBEsol, and then, with r²SCAN, the best at each charge that the defect held. A relaxation stops, often at its first step in the second functional, once it is predicted to gain under 4 meV more in the first or 8 meV in the second, and that gain is counted. One that runs out of steps may have up to 50 meV left. The size correction (after Kumagai and Oba) uses a static permittivity of 11.8.", "Aligned by the mean electrostatic potential, HSE06's valence-band top lies 0.55 eV below r²SCAN's, and its conduction-band bottom 0.18 eV above r²SCAN's, whose gap is 0.98 eV with the supercell's settings. Unless it is said below, a deep level stays put while those edges move, so its depth changes by that edge's shift.", "The level (0/−1) isn't given: a further hole may well be held like the one before it, but this method can't show how deeply. It isn't known whether the defect can turn positive. It isn't clear whether one of its orbitals shifts with a band edge from r²SCAN to HSE06, which leaves its formation energy and its level (−2/−3) unsettled.", "At a charge of −3, its 4 nearest Se (at first 2.09 Å away) move about 0.1 Å outwards. At a charge of −2, with one unpaired electron and 60% of the atoms' spin on three Se and five Cu, its 4 nearest Se (at first 2.09 Å away) move about 0.1 Å outwards. At a charge of −1, with two unpaired electrons, its 4 nearest Se (at first 2.09 Å away) move about 0.1 Å outwards.", "These energies put the crystal 51 meV per atom above its competing phases of other formulas, so it is taken as level with them, which narrows the chemical potentials' range or fixes them.", "The following capture's numbers are only for information, and aren't settled, since the energy of one of its two charges isn't. At a charge of −2 the defect can capture a hole from the valence-band top, which frees 1.12 eV. The atoms then move, by 1.1 amu^½ Å in mass-weighted distance, and give 0.07 eV to phonons, so the emission peaks at 1.06 eV. Of that relaxation, 0.04 eV is the correction for the cell's size, mostly for the ions' polarisation beyond it. The motion and its forces are only those within the cell. They relax too little within the cell for the phonons' energy to be told from noise, but by a classical estimate the band is 0.14 eV wide at half its height at 300 K. As it came, that energy is 27 meV, for a Huang–Rhys factor of 2.4, which is only for information. The two states' parabolas cross 4.2 eV up, which is the classical barrier to capture without light. Any error in HSE06's gap passes into these energies.", "These further numbers aren't settled. By r²SCAN's own states, at +1, 0, −1, −2 and −3, (0/−1) lies 0.35 eV inside the valence band. A carrier in a wide orbital is counted from its band edge there, and moves with it from r²SCAN to HSE06. The energy of so spread a hole depends on the cell. At its one k-point, the perfect crystal's highest filled level lies 0.09 eV below the valence-band top.", "These numbers aren't settled, and are only for information. With the Fermi level at the valence-band top, the formation energy came out at 1.17 eV or less at a charge of 0, 1.25 eV at −1 and 2.38 eV at −2. A bound isn't a run's energy, but that of the next charge with a weakly bound carrier added. Counted from the valence-band top, the runs put the level (−1/−2) at 1.12 eV and the level (−2/−3) at 1.50 eV. In mid-gap the formation energy came out at 0.40 eV.", "With the Fermi level at the valence-band top, the formation energy is 2.31 eV at a charge of +1. By these runs that charge is never stable, and in a larger cell the defect may not keep it.", "With the Fermi level less than 0.42 eV below the conduction-band bottom its energy is below zero, so it would form until it had pushed the Fermi level back. No growth is in equilibrium with so unstable a crystal. Its own atoms' chemical potentials are on average 0.05 eV higher than those that are used, and one element's may be many times that, which would shift the formation energies, but not the levels.", "The size correction reaches 1.8 eV, so the energy at a charge of −3 is less sure. Each charge's spin was chosen at a k-point that splits degenerate levels, and in PBEsol unless another came close there, so a higher one may be the true one."], "on_the_method": {"known_error": "This sort of defect wasn't checked systematically, but donors' levels deeper than 0.1 eV were 0.4 eV from measured ones on average, and anion vacancies' 0.6 eV; formation energies were 0.5 eV off for Schottky and Frenkel pairs, nearly all in halides, and a like calculation of neutral oxygen vacancies was 0.8 eV off."}}, "run_times": {"this_property": ["Our DFT code, r²SCAN single point (8 atoms, 4×4×4 k-mesh): 8 s on 4 vCPUs (AMD EPYC).", "Our DFT code, HSE06 single point with band energies (8 atoms, 5×5×5 k-mesh, bands at 2 k-points): 72 s on 16 vCPUs (AMD EPYC).", "Our DFT code, r²SCAN single point with band energies (8 atoms, 128 k-points, bands at 4 k-points): 11 s on 4 vCPUs (AMD EPYC).", "Our DFT code, r²SCAN DFPT Γ-point phonons, permittivity and Born charges with their ground state (8 atoms, 128 k-points, 432-point k-mesh for the density and further k-points of its own for the field's response): 2.2 min on 16 vCPUs (AMD EPYC).", "pydefect, finite-size charge corrections, 26 runs: 1 to 4 s each on 4 vCPUs (AMD EPYC), summing to 61 s.", "Its runs, timed or not, include those on the perfect crystal, and any on an element, but not those behind its hull of competing phases."]}}